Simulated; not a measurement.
{"material": "amorphous SiO₂/largely crystalline HfO₂ with an oxide layer of 50% Sn and 50% Zr", "family": "dipole layers between amorphous silica and largely crystalline hafnia", "design": {"dopant": "Zr", "codopant": "Sn", "share": 50}, "added_cations_1e14_per_cm2": {"Sn": 3.63, "Zr": 3.63}, "method": "Learned potentials made this structure. NEP89 quenched the two films, and PET-MAD relaxed them, and then, with every mass set to 25 u, melted the middle of the stack at 5000 K, held it at 3200 K for 4.5 ps, cooled it to 1400 K in 9 ps and then to 100 K, and relaxed it. r²SCAN at 500 eV (PAW, Γ point, dipole correction) then relaxed it for up to 12 steps, towards 0.12 eV/Å. Atoms tagged 0 stayed where the potentials put them, and those tagged 2 moved as one body. The undoped stacks' and crystalline oxides' values were calculated beforehand in the DFT code, with the same PAW files. A threshold shift is the vacuum step of a blank, which is the same stack with a layer of HfO₂, less this stack's.", "check_against_measurements": "This method missed its check: for six elements, differences between mean shifts were 0.32 V off, where 0.25 was allowed and predicting no change gives 0.44. That supports a large change's direction, and not its size. The other quantities are unchecked. No measured shift was compared for Sn. No measured shift was compared for Zr.", "limits": "There is no silicon channel, gate metal or fixed charge, and the layer was put at the interface by hand. The potentials have no explicit long-range electrostatics. PET-MAD's energies favour large dipoles more than r²SCAN's do, so it probably exaggerates differences between layers. The slab's free faces can set its gap. The melt's height is fixed by an assumed volume for each oxide, which the added thickness mostly repeats.", "note": "This is one small glass. Its step scatters from glass to glass by 0.6 to 1.2 V, depending on the layer, so only the mean of many is a prediction. A state's shares are as the DFT code divides it among the atoms, and another division would give other shares.", "zero_of_the_shifts": "The blank only adds HfO₂ to HfO₂, which should shift nothing, yet its vacuum step lies 0.26 ± 0.05 V from that of the stack with no layer, for an unknown cause. So the zero of these shifts is unsure by about that much, and those from the blank were mostly more negative than the measured ones. This layer's mean shift is negative from the blank and positive from the stack with no layer, so the calculation doesn't show which way it moves a threshold.", "threshold_shift_of_all_cells_V": {"mean": -0.092, "standard_error": 0.066, "cells": 121, "mean_from_the_stack_with_no_layer": 0.193}, "r2SCAN": {"vacuum_step_hafnia_less_silica_eV": -2.35, "slab_gap_eV": 3.141, "highest_filled_state_shares": {"O": 0.97, "Si": 0.02, "Hf": 0.0, "Zr": 0.0, "Sn": 0.01}, "lowest_empty_state_shares": {"O": 0.53, "Si": 0.03, "Hf": 0.09, "Zr": 0.11, "Sn": 0.25}, "threshold_shift_V": 1.011, "largest_force_left_eV_per_angstrom": 0.06, "dopants": {"Sn": {"effective_coordination_number": 4.78, "oxygen_bond_angstrom": 2.013, "share_of_its_oxygens_on_Si": 0.61, "share_of_its_oxygens_on_Hf": 0.28}, "Zr": {"effective_coordination_number": 5.27, "oxygen_bond_angstrom": 2.098, "share_of_its_oxygens_on_Si": 0.26, "share_of_its_oxygens_on_Hf": 0.53}}, "Si_O_Si_bridges": 40, "oxygens_on_one_Si": 16, "O_O_bonds": 0}, "structure_from_the_learned_potentials": {"cell_angstrom": [10.5, 10.5, 30.0], "elements": "O Si O O O O Si O O O Si O O O Si O O Si O Si O Si O O O Si O Si Si O Si Si O O O O Si O O O O O Si O O O O O Si Si Si Si O O O O O O O O Si O O Si Si Si O O Si O Si O Hf O O O Hf Hf Hf O O O Hf Hf O O O Hf Hf O O Hf O O O O Hf O O Hf Hf Hf O O O O O O Hf O Hf O O O O O Hf O Hf Hf O Hf O Hf O O O O O O Hf O Hf O O O O O Hf Hf O O O O O O O O O O Zr Zr O Zr Sn O Sn O Sn O O O Sn Zr O O O O", "tags": "101011110110010110111010100010111101110000100001001010100100000101101100222222211122122112121111122112221122211121212121212121212211221212111211111111111111111111111111", "positions_angstrom": [[7.892, 7.624, 15.25], [9.276, 6.598, 9.113], [2.062, 8.789, 11.103], [2.996, 5.014, 5.396], [8.72, 2.923, 10.784], [7.469, 8.099, 11.983], [0.004, 5.816, 16.103], [9.178, 0.621, 11.002], [1.563, 6.036, 7.127], [8.843, 6.296, 10.643], [9.882, 2.027, 11.582], [9.256, 2.443, 7.681], [2.486, 1.594, 9.121], [6.288, 4.285, 18.993], [8.118, 1.306, 7.57], [6.731, 1.369, 11.664], [4.072, 4.985, 12.508], [5.619, 5.34, 8.667], [4.497, 9.926, 11.75], [3.604, 9.053, 10.7], [5.457, 8.864, 14.201], [3.418, 9.474, 7.65], [4.509, 2.607, 11.556], [8.483, 7.932, 8.595], [5.223, 1.065, 13.844], [4.455, 5.193, 6.099], [5.246, 6.572, 5.737], [1.819, 4.564, 6.464], [9.165, 8.556, 15.64], [4.248, 5.209, 7.757], [5.622, 2.063, 12.623], [1.724, 2.827, 9.893], [9.705, 5.732, 17.5], [10.433, 7.439, 15.695], [0.328, 7.123, 9.06], [6.616, 10.478, 15.86], [7.443, 6.185, 14.591], [2.753, 4.002, 10.34], [0.644, 3.569, 8.968], [4.739, 2.2, 7.813], [10.146, 8.079, 6.685], [4.772, 8.794, 7.074], [8.709, 7.057, 12.084], [6.522, 4.073, 8.148], [7.016, 1.912, 6.536], [3.622, 9.763, 9.253], [6.17, 6.789, 8.195], [7.314, 5.067, 15.762], [5.922, 2.996, 7.057], [5.887, 7.631, 6.822], [7.857, 1.518, 10.517], [8.675, 8.676, 7.169], [10.082, 7.794, 12.484], [8.685, 10.321, 7.218], [0.918, 2.229, 11.15], [0.257, 4.085, 6.36], [2.465, 3.141, 6.985], [1.61, 1.854, 15.787], [2.119, 8.528, 7.503], [7.323, 1.287, 8.984], [10.026, 3.853, 7.814], [3.101, 0.407, 6.917], [5.366, 3.873, 5.797], [5.086, 4.721, 13.753], [0.922, 7.451, 7.566], [5.331, 10.312, 14.901], [6.079, 3.474, 13.359], [9.201, 5.213, 8.214], [4.156, 4.145, 11.116], [5.247, 4.952, 10.194], [3.167, 1.871, 7.665], [7.318, 8.254, 6.331], [9.708, 2.455, 23.074], [8.353, 9.459, 24.535], [3.102, 5.955, 24.545], [8.352, 5.954, 24.536], [9.72, 5.954, 23.068], [7.051, 4.202, 24.174], [9.72, 9.456, 23.066], [9.415, 5.786, 20.831], [3.986, 10.21, 15.865], [6.869, 9.456, 20.845], [1.806, 7.704, 24.175], [7.057, 7.705, 24.166], [9.58, 7.793, 19.175], [8.294, 0.719, 22.584], [5.903, 2.457, 24.603], [0.17, 2.449, 19.366], [8.083, 7.741, 20.492], [3.044, 4.197, 22.593], [1.63, 5.732, 16.28], [1.798, 0.707, 24.182], [6.88, 2.313, 20.476], [4.14, 9.539, 20.984], [9.032, 9.324, 17.108], [9.807, 2.183, 13.178], [5.453, 9.387, 19.41], [0.65, 2.455, 24.604], [5.573, 4.202, 22.79], [3.362, 4.724, 16.758], [2.76, 4.244, 20.441], [4.468, 5.955, 23.072], [0.324, 4.202, 22.791], [5.912, 5.96, 24.594], [1.624, 2.469, 20.812], [7.005, 2.478, 17.282], [3.056, 7.707, 22.59], [5.572, 0.709, 22.79], [4.456, 2.456, 23.081], [9.428, 0.728, 18.86], [5.562, 2.34, 18.775], [4.216, 5.962, 20.977], [5.913, 9.453, 24.596], [9.41, 2.422, 20.955], [5.583, 7.706, 22.778], [9.289, 1.899, 16.212], [7.051, 0.708, 24.173], [6.764, 0.4, 18.743], [4.467, 9.457, 23.074], [2.848, 0.798, 20.439], [3.094, 2.458, 24.563], [5.417, 6.104, 19.347], [8.295, 4.196, 22.586], [7.864, 4.118, 20.44], [0.661, 5.958, 24.598], [1.671, 5.993, 20.746], [3.102, 9.458, 24.546], [4.159, 2.544, 20.596], [0.324, 0.709, 22.791], [3.043, 0.719, 22.595], [0.185, 6.014, 19.263], [2.287, 7.936, 14.28], [1.799, 4.202, 24.181], [8.344, 2.457, 24.554], [1.655, 9.51, 20.326], [0.335, 7.706, 22.781], [6.661, 7.753, 18.944], [8.308, 7.707, 22.581], [8.112, 0.611, 20.507], [2.722, 7.74, 20.453], [9.415, 9.531, 20.949], [0.66, 9.452, 24.597], [3.95, 2.693, 17.413], [9.026, 3.675, 18.752], [1.554, 1.044, 18.725], [3.761, 4.923, 18.758], [1.594, 9.554, 17.072], [9.568, 9.795, 14.705], [6.933, 5.969, 20.732], [1.3, 0.104, 13.436], [2.821, 0.945, 16.97], [2.43, 7.821, 16.191], [8.397, 5.977, 13.285], [0.109, 1.109, 14.607], [1.204, 8.779, 12.837], [1.208, 4.17, 18.935], [8.517, 3.79, 16.692], [4.158, 7.826, 19.078], [5.582, 8.326, 12.345], [5.92, 6.153, 13.913], [3.958, 6.634, 16.653], [4.261, 4.356, 15.08], [7.989, 0.632, 17.084], [0.314, 9.391, 18.729], [4.192, 0.505, 18.845], [1.493, 7.499, 18.653], [9.944, 4.519, 15.357], [4.446, 7.611, 10.869]]}, "structure_after_r2SCAN": {"cell_angstrom": [10.5, 10.5, 30.0], "elements": "O Si O O O O Si O O O Si O O O Si O O Si O Si O Si O O O Si O Si Si O Si Si O O O O Si O O O O O Si O O O O O Si Si Si Si O O O O O O O O Si O O Si Si Si O O Si O Si O Hf O O O Hf Hf Hf O O O Hf Hf O O O Hf Hf O O Hf O O O O Hf O O Hf Hf Hf O O O O O O Hf O Hf O O O O O Hf O Hf Hf O Hf O Hf O O O O O O Hf O Hf O O O O O Hf Hf O O O O O O O O O O Zr Zr O Zr Sn O Sn O Sn O O O Sn Zr O O O O", "tags": "101011110110010110111010100010111101110000100001001010100100000101101100222222211122122112121111122112221122211121212121212121212211221212111211111111111111111111111111", "positions_angstrom": [[7.734, 7.851, 15.107], [9.276, 6.598, 9.113], [2.287, 9.036, 11.372], [2.996, 5.014, 5.396], [8.77, 3.006, 10.664], [7.693, 8.32, 12.039], [-0.094, 6.024, 15.938], [9.182, 0.708, 10.989], [1.563, 6.036, 7.127], [8.885, 6.374, 10.668], [9.903, 2.123, 11.499], [9.256, 2.443, 7.681], [2.486, 1.594, 9.121], [5.949, 4.529, 18.694], [8.118, 1.306, 7.57], [6.786, 1.576, 11.672], [3.976, 5.104, 12.408], [5.619, 5.34, 8.667], [4.858, 10.098, 11.537], [3.768, 9.177, 10.739], [5.238, 9.038, 14.096], [3.418, 9.474, 7.65], [4.479, 2.706, 11.491], [8.483, 7.932, 8.595], [5.121, 1.26, 13.765], [4.455, 5.193, 6.099], [5.246, 6.572, 5.737], [1.819, 4.564, 6.464], [9.048, 8.755, 15.442], [4.248, 5.209, 7.757], [5.605, 2.224, 12.554], [1.746, 2.846, 9.866], [9.494, 5.975, 17.275], [10.274, 7.612, 15.495], [0.328, 7.123, 9.06], [6.722, 10.611, 15.51], [7.392, 6.389, 14.45], [2.744, 4.067, 10.243], [0.644, 3.569, 8.968], [4.739, 2.2, 7.813], [10.146, 8.079, 6.685], [4.772, 8.794, 7.074], [8.879, 7.197, 12.075], [6.522, 4.073, 8.148], [7.016, 1.912, 6.536], [3.622, 9.763, 9.253], [6.17, 6.789, 8.195], [7.203, 5.263, 15.591], [5.922, 2.996, 7.057], [5.887, 7.631, 6.822], [7.875, 1.608, 10.486], [8.675, 8.676, 7.169], [10.315, 7.83, 12.45], [8.685, 10.321, 7.218], [0.962, 2.268, 11.149], [0.257, 4.085, 6.36], [2.465, 3.141, 6.985], [1.493, 2.156, 15.701], [2.119, 8.528, 7.503], [7.323, 1.287, 8.984], [10.026, 3.853, 7.814], [3.101, 0.407, 6.917], [5.366, 3.873, 5.797], [5.048, 4.918, 13.605], [0.922, 7.451, 7.566], [5.283, 10.494, 14.785], [6.039, 3.662, 13.266], [9.201, 5.213, 8.214], [4.116, 4.232, 11.048], [5.264, 5.014, 10.197], [3.167, 1.871, 7.665], [7.318, 8.254, 6.331], [9.287, 2.72, 22.854], [7.932, 9.724, 24.315], [2.681, 6.22, 24.324], [7.932, 6.22, 24.316], [9.3, 6.219, 22.847], [6.63, 4.468, 23.954], [9.299, 9.721, 22.846], [9.0, 6.016, 20.641], [4.089, 10.498, 15.926], [6.481, 9.71, 20.614], [1.385, 7.97, 23.954], [6.637, 7.971, 23.946], [9.24, 8.033, 19.033], [7.873, 0.984, 22.364], [5.482, 2.722, 24.382], [-0.183, 2.669, 19.177], [7.657, 7.977, 20.258], [2.623, 4.462, 22.373], [1.527, 5.936, 16.247], [1.377, 0.972, 23.962], [6.509, 2.563, 20.234], [3.775, 9.739, 20.756], [8.944, 9.554, 16.903], [9.795, 2.334, 13.091], [5.087, 9.66, 19.162], [0.229, 2.72, 24.384], [5.152, 4.468, 22.57], [3.19, 4.741, 16.556], [2.346, 4.446, 20.271], [4.047, 6.22, 22.852], [-0.096, 4.468, 22.571], [5.492, 6.225, 24.374], [1.21, 2.68, 20.648], [6.825, 2.685, 17.036], [2.636, 7.972, 22.37], [5.151, 0.974, 22.57], [4.035, 2.722, 22.861], [9.08, 0.952, 18.668], [5.352, 2.575, 18.487], [3.851, 6.361, 20.67], [5.493, 9.719, 24.376], [9.019, 2.663, 20.743], [5.162, 7.972, 22.558], [9.2, 2.103, 16.13], [6.63, 0.973, 23.953], [6.45, 0.616, 18.472], [4.047, 9.722, 22.854], [2.486, 1.06, 20.257], [2.673, 2.723, 24.342], [4.969, 6.326, 18.935], [7.874, 4.461, 22.365], [7.474, 4.4, 20.21], [0.24, 6.224, 24.378], [1.289, 6.261, 20.55], [2.681, 9.723, 24.326], [3.745, 2.778, 20.54], [-0.097, 0.975, 22.571], [2.622, 0.984, 22.375], [-0.198, 6.235, 19.106], [2.332, 8.099, 14.613], [1.379, 4.467, 23.96], [7.924, 2.722, 24.333], [1.29, 9.735, 20.142], [-0.086, 7.971, 22.561], [6.234, 8.025, 18.696], [7.887, 7.972, 22.36], [7.74, 0.852, 20.304], [2.382, 7.982, 20.243], [9.026, 9.803, 20.748], [0.239, 9.718, 24.377], [3.792, 2.854, 17.15], [8.698, 3.963, 18.565], [1.231, 1.29, 18.535], [3.379, 4.936, 18.631], [1.494, 9.759, 16.988], [9.49, 9.964, 14.493], [6.528, 6.222, 20.397], [1.406, 0.215, 13.638], [2.636, 1.085, 16.82], [2.453, 7.917, 16.524], [8.477, 6.144, 13.275], [0.036, 1.28, 14.534], [1.351, 8.872, 13.049], [0.806, 4.393, 18.81], [8.399, 3.997, 16.494], [3.658, 8.23, 18.663], [5.779, 8.479, 12.303], [5.915, 6.349, 13.68], [4.042, 6.544, 16.85], [4.199, 4.617, 14.927], [7.82, 0.849, 16.908], [0.022, 9.618, 18.526], [3.877, 0.828, 18.713], [1.144, 7.699, 18.413], [9.916, 4.661, 15.244], [4.541, 7.706, 10.96]]}, "run_times": ["melt and quench of 2 cells with the learned potential PET-MAD, 64 runs (168 atoms): 2,034 to 7,077 s each on 4 vCPUs (AMD EPYC, Intel Xeon).", "r²SCAN relaxation, 127 runs (168 atoms): 129 to 1,223 s each on 16 vCPUs (AMD EPYC, Intel Xeon).", "HSE06 single point, 4 runs (168 atoms): 592 to 696 s each on 16 vCPUs (AMD EPYC, Intel Xeon)."]}